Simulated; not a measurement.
{"formula": "ScVTe2O8", "space_group": "P2_1/c", "property": "point defect", "of": {"defect": "Sb on Te's site", "site": ["Te", "4e", 0.2059, 0.6551, 0.0663]}, "method": {"name": "r²SCAN+rVV10 supercell at one k-point, searched from several starting structures in PBEsol, corrected for its size, and set against HSE06's band edges", "program": "VASP 6.6.1, with our DFT code for the band edges and the permittivity, and pydefect 0.10.1 for the correction"}, "notes": ["Only the nearest neighbours are listed, so longer bonds may be left out. In such a compound of V, HSE06's gap may be too wide as well as too narrow, and the levels' depths err with it. The edges' error also passes into the formation energies of charged states, and of those with a shallow or localised carrier.", "The remaining notes are on the crystal's structure and ground state.", "In our tests on thirteen oxides of pentavalent V, the gap in r²SCAN was from 13% narrower than the measured one to 30% wider, and more often wider."], "caution": "Some of these results are doubtful; see the notes after them.", "structure": {"cell": {"a": 7.786, "b": 5.072, "c": 17.851, "beta": 112.03}, "sites": [["Sc", "4e", 0.0205, 0.2278, 0.1745], ["V", "4e", 0.2891, 0.2091, 0.4273], ["Te", "4e", 0.2059, 0.6551, 0.0663], ["Te", "4e", 0.3505, 0.7389, 0.2798], ["O", "4e", 0.0309, 0.0986, 0.5708], ["O", "4e", 0.1043, 0.0877, 0.904], ["O", "4e", 0.1152, 0.5641, 0.2521], ["O", "4e", 0.2426, 0.5656, 0.8614], ["O", "4e", 0.2621, 0.0359, 0.2156], ["O", "4e", 0.3424, 0.0926, 0.5295], ["O", "4e", 0.3633, 0.5705, 0.1763], ["O", "4e", 0.46, 0.1262, 0.919]], "relaxed_in": "r²SCAN+rVV10", "starting_structure": "a calculated one from the Materials Project"}, "values": {"host_band_gap_eV": 4.0, "stable_charges": [1, -1], "transition_levels": [{"charges": "+1/-1", "above_valence_band_eV": 1.5, "below_conduction_band_eV": 2.49}], "formation_energy_with_fermi_level_at_valence_band_top_eV": {"+1": -0.12, "-1": 2.89}, "formation_energy_with_fermi_level_in_mid_gap_eV": 0.89, "growth_for_these_energies": {"favours_the_defect": "most", "chemical_potentials_from_elements_at_0_K_eV": {"Sb": -1.36, "Te": 0.0}, "in_equilibrium_with": ["solid ScSbO₄ from OQMD", "solid VO(TeO₃) from the Materials Project"]}}, "ground_state": {"method": "r²SCAN+rVV10", "program": "our DFT code", "energy_above_hull_meV_per_atom": 0, "magnetic_order": "none"}, "notes_on_the_results": {"notes": ["Charges from +1 to −1 were calculated, in a supercell of 96 atoms whose images lie 9.3 Å apart. There, at one mean-value k-point, away from Γ, VASP relaxed ten defect structures with PBEsol, and then, with r²SCAN+rVV10, the best at each charge that the defect held. A relaxation stops, often at its first step in the second functional, once it is predicted to gain under 4 meV more in the first or 8 meV in the second, and that gain is counted. One that runs out of steps may have up to 50 meV left. The size correction (after Kumagai and Oba) uses a static permittivity of 14 to 26 by axis. Of two sites it is on the one that is lowest at a charge of −1, by 0.45 eV in PBEsol. Its other charges were started only there, and on another site its levels may differ.", "Aligned by the mean electrostatic potential, HSE06's valence-band top lies 0.52 eV below r²SCAN+rVV10's, and its conduction-band bottom 0.50 eV above r²SCAN+rVV10's, whose gap is 2.97 eV with the supercell's settings. These values leave out spin–orbit coupling, which hardly changes the ground state's gap. Unless it is said below, a deep level stays put while those edges move, so its depth changes by that edge's shift.", "The level (+1/−1) takes more than one electron at once (negative U), and there the charge 0 lies 0.25 eV higher with its hole self-trapped (and its self-interaction taken out).", "At a charge of −1, it has 3 O at 2.01 to 2.05 Å, where Te had 3 O at 1.90 to 1.93 Å. At a charge of +1, it has 6 O at 1.95 to 2.07 Å, where Te had 3 O at 1.90 to 1.93 Å, and 2 O atoms have moved 1.1 to 1.2 Å towards the defect's site.", "The following capture's numbers are only for information, and aren't settled, since one of its two states is never stable. At a charge of 0 the defect can capture an electron from the conduction-band bottom, which frees 2.74 eV. The atoms then move, by 4.6 amu^½ Å in mass-weighted distance, and give 1.02 eV to phonons, so the emission peaks at 1.72 eV. Of that relaxation, 0.24 eV is the correction for the cell's size, mostly for the ions' polarisation beyond it. The motion and its forces are only those within the cell. By the forces that set off that motion, the phonons' mean energy is 62 meV, and so the Huang–Rhys factor is 16. That makes the band 0.59 eV wide at half its height in the cold, and 0.65 eV at 300 K. The two states' parabolas cross 0.73 eV up, which is the classical barrier to capture without light. Any error in HSE06's gap passes into these energies. This capture is at the level (0/−1), 1.26 eV above the valence-band top and 2.74 eV below the conduction-band bottom. That isn't among the levels above, since the state at a charge of 0 misses being stable by 0.25 eV where it comes nearest. In that state the hole traps itself. 34% of its orbital is on one Sb, with 35% in all on four O and 7% on one V nearby. The Sb's 4 bonds to O, of 2.01 to 2.48 Å, shorten by between 0.04 and 0.19 Å. Farther out, two O at 2.77 to 4.73 Å move most, by 0.37 to 0.43 Å.", "With the Fermi level at the valence-band top, the formation energy is 1.63 eV at a charge of 0. By these runs that charge is never stable.", "O₂ is taken as no richer than at 1000 K and 1 bar, and all else is at 0 K. With the Fermi level less than 0.12 eV above the valence-band top, or less than 1.11 eV below the conduction-band bottom, its energy is below zero, so it would form until it had pushed the Fermi level back."], "on_the_method": {"known_error": "Twenty donors' levels were 0.15 eV from measured ones on average, but the seven deeper than 0.1 eV were 0.4 off and the worst 1.4; formation energies were 0.5 eV off for Schottky and Frenkel pairs, nearly all in halides, and a like calculation of neutral oxygen vacancies was 0.8 eV off."}}, "run_times": {"this_property": ["Our DFT code, r²SCAN single point, 2 runs (48 atoms): 14 s (18 k-points) and 27 s (70 k-points) on 16 vCPUs (AMD EPYC).", "Our DFT code, r²SCAN single point with band energies, 3 runs (48 atoms, 18 k-points): from 30 s (bands at 42 k-points) to 32 s (bands at 33 k-points) on 16 vCPUs (AMD EPYC), summing to 92 s.", "Our DFT code, HSE06 single point with band energies (48 atoms, 8 k-points, bands at 4 k-points): 4.1 min on 16 vCPUs (AMD EPYC).", "Our DFT code, r²SCAN single point with band energies (48 atoms, 32 k-points, bands at 4 k-points): 28 s on 16 vCPUs (Intel Xeon).", "Our DFT code, r²SCAN DFPT Γ-point phonons, permittivity and Born charges with their ground state (48 atoms, 18 k-points, further k-points of its own for the field's response): 5.2 min on 16 vCPUs (Intel Xeon).", "pydefect, finite-size charge corrections, 19 runs: 2 to 8 s each on 4 vCPUs (AMD EPYC), summing to 68 s.", "Its runs, timed or not, include those on the perfect crystal, and any on an element, but not those behind its hull of competing phases."]}}